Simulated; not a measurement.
{"formula": "InNbO4", "space_group": "P2/c", "property": "the elastic constants, and the bulk, shear and Young's moduli", "method": {"name": "small strains, starting from the crystal as relaxed in r²SCAN", "program": "our DFT code", "run_in": "r²SCAN", "as_run": ["Our DFT code strained the relaxed crystal, in r²SCAN."], "in_general": "The cell is strained slightly along each independent direction, its atoms are relaxed, and the elastic constants are read from the stresses, in the ground state's own method and magnetic order. The moduli are Hill's means for a dense polycrystal at 0 K. They say how a perfect crystal gives at first, and nothing of when it yields or breaks. Our DFT code, VASP or ABINIT gives the forces and stresses, and our own scripts fit the constants to them. Outside our DFT code they also relax the atoms, and they correct VASP's stress for its cutoff."}, "notes": ["Our DFT code strained the relaxed crystal, in r²SCAN."], "structure": {"cell": {"a": 4.858, "b": 5.798, "c": 5.153, "beta": 91.02}, "sites": [["In", "2e", 0, 0.1811, 0.25], ["Nb", "2f", 0.5, 0.6782, 0.25], ["O", "4g", 0.2403, 0.1188, 0.5985], ["O", "4g", 0.2851, 0.3974, 0.0615]], "relaxed_in": "r²SCAN", "starting_structure": "a measured one from the Crystallography Open Database"}, "values": {"bulk_modulus_in_GPa": 182, "shear_modulus_in_GPa": 68, "Young's_modulus_in_GPa": 181}, "notes_on_the_results": {"notes": ["Elastic constants in GPa (atoms relaxed under strains of about 1%, x along a and y in the plane of a and b): C₁₁ = 269, C₁₂ = 151, C₁₃ = 154, C₂₂ = 249, C₂₃ = 112, C₃₃ = 295, C₄₄ = 69.9, C₅₅ = 92.9, C₆₆ = 59.6, C₁₅ = 0.8, C₂₅ = −9.5, C₃₅ = 19.3, C₄₆ = −15.8.", "A polycrystal, by Hill's mean: bulk modulus 182 GPa, shear modulus 68.0 GPa, Young's modulus 181 GPa, Poisson's ratio 0.33."]}, "run_times": {"this_calculation": ["Our DFT code, r²SCAN relaxation in a fixed cell for the elastic constants, 3 runs (12 atoms, 128 k-points): from 7 s (5 steps) to 10 s (6 steps) on 16 vCPUs (AMD EPYC), summing to 27 s.", "Our DFT code, r²SCAN relaxation in a fixed cell for the elastic constants, 6 runs (12 atoms, 128 k-points): from 7 s (1 step) to 32 s (7 steps) on 4 vCPUs (AMD EPYC), summing to 2.3 min.", "Together these used 16 vCPU-minutes."]}}